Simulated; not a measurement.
{"formula": "YbAu3", "space_group": "Pmmn", "property": "magnetic moments under pressure", "method": {"name": "r²SCAN, from cells of slightly less and more volume with the shape and atoms relaxed, at 0 K", "program": "dft", "known_error": "In our tests of r²SCAN on three strongly magnetic metals, the net moment's fall with pressure was within 12% of the measured one in two of them, but three times too small in YFe₂, and in 29 crystals whose d ln m/d ln V was 1 or more, another meta-GGA found no magnetic order in half, and typically differed by a factor of two in the rest."}, "notes": ["The values leave out spin–orbit coupling.", "The remaining notes are on the crystal's structure and ground state.", "r²SCAN binds trivalent Yb too weakly, by about 0.6 eV for each Yb atom beyond its usual error, and divalent YbCl₂ by 0.4, in our tests against measurement. It also puts Yb's filled 4f levels too high, which narrows the gap of a compound of divalent Yb or closes it."], "caution": "Some of these results are doubtful; see the notes after them.", "structure": {"origin_choice": 2, "cell": {"a": 4.963, "b": 6.095, "c": 5.191}, "sites": [["Yb", "2a", 0.25, 0.25, 0.1598], ["Au", "2b", 0.25, 0.75, 0.177], ["Au", "4e", 0.25, -0.0041, 0.6659]], "relaxed_in": "r²SCAN", "starting_structure": "a measured one from the Crystallography Open Database"}, "values": {"log_moment_slope_with_log_volume": null, "hydrostatic_bulk_modulus_GPa": 100}, "ground_state": {"method": "r²SCAN", "program": "dft", "energy_above_hull_meV_per_atom": 0, "magnetic_order": "antiferromagnetic", "kind_of_order_is_decided_in_this_method": false}, "notes_on_the_results": {"notes": ["With 2% less and more volume (steps of 0.02 in ln V), and the shape and atoms relaxed, in the same magnetic order, the pressure changes by +2.12 and −1.89 GPa, which is a bulk modulus of 100 GPa. Each 1% of volume changes a by 0.26%, b by 0.57% and c by 0.17%.", "Its elastic constants didn't settle whether the structure is mechanically stable, and these results are for it with its symmetry kept.", "The remaining notes are on the crystal's structure and ground state.", "Learned potentials relaxed some other structures of this formula and put them higher, and DFT didn't calculate them, so one may still be lower.", "The magnetic order is undecided, since the lowest states are too close to rank with confidence. DFT often gives a metal weak moments that the real one lacks, so this one's may not be real."]}, "run_times": {"this_property": ["r²SCAN relaxation in a fixed cell, 9 runs (16 atoms, 288 k-points, spin-polarised): from 2.7 min (1 step) to 7.4 min (2 steps) on 16 vCPUs (AMD EPYC), summing to 50 min."]}}